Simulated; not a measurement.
{"material": "ScGa₂ on c-BN(001)", "family": "contacts to nitride semiconductors", "design": {"semiconductor": "c-BN", "face": "(001)", "contact": "ScGa2"}, "name": "ScGa₂ on c-BN(001)", "semiconductor": "c-BN", "semiconductor_face": "(001)", "contact": "ScGa2", "contact_structure": "relaxed from COD 1523235", "contact_space_group": "Imma", "spin": "none, so any magnetic order is left out", "terminating_element": null, "segregated_element": null, "method": "Periodic cells of alternating semiconductor and contact, each with two interfaces and its own orientation of the contact, which takes the strain. The learned potential PET-MAD chose each cell's endings and arrangement. Our DFT code then relaxed all but the semiconductor's middle in r²SCAN (PAW, 480 eV). A barrier joins r²SCAN's Fermi level to the bulk's HSE06 band edges through the electrostatic potential in that middle, with spin–orbit coupling in the valence edge. It and the interface energy are means of the cell's two interfaces. The interface energy is against the bulk semiconductor and the strained contact, whose strain energy is the learned potential's, at the chemical potentials given, which are in the middle of any range that is left free, and against the pure element for any added atoms. That with no reservoir has each cell at the potentials that favour it least, of those that the two crystals allow. A relaxation has settled once its forces are under 0.12 eV/Å and the next step promises under 0.03 eV, or once they are under 0.35 eV/Å and two steps have gained under 0.03 eV.", "check_against_measurements": {"summary": "This method failed its comparison with measurements on such contacts. Against published electron barriers of 13 contacts on GaN and AlN, it was 1.16 eV off (root mean square), though studies of n-type and p-type layers differ by more than that among themselves. Within one study, the difference between two contacts was 1.00 eV off, which is worse than the 0.42 eV of predicting none. AlGaN₂, BN, most compounds and interface energies are unchecked. That comparison came before the search was made to favour stoichiometric faces, and a rerun of most of its cases was still worse than predicting none. The calculated gaps of GaN and AlN are 3.15 and 5.61 eV, against a measured 3.43 (Liu et al., MRS Proceedings) and 6.02 (Physical Review B 82, 075208, 2010). So these values are this method's, and aren't known to be a real contact's.", "properties": {}}, "notes": ["every interface is clean and at 0 K; the search lets the outer 3 to 4 Å of each crystal mix, which for a reactive metal can take up most or all of the contact, as that may be only 11 Å thick", "the search is short and can miss the lowest arrangement, and the barriers have no image lowering or band bending", "the k-mesh is shifted to leave out the zone's centre, so states at a band's very edge aren't sampled; a negative barrier means that the Fermi level lies in the band, and its size is rough", "VASP supplied the band edges' small steps from the k-mesh to the true extrema, and the spin–orbit shift", "in choosing the cells, any more or less N than a stoichiometric face has was priced at whichever end of the semiconductor's range of chemical potentials favours it least"], "electron_barrier_eV": 3.08, "hole_barrier_eV": 2.7, "hse06_band_gap_eV": 5.78, "interface_energy_J_per_m2": 3.27, "interface_energy_with_no_reservoir_J_per_m2": 4.03, "values_are": "means over the cells", "cells_without_a_result": 0, "barrier_standard_error_eV": 0.35, "barrier_standard_error_is": "from the difference between a cell's two interfaces", "chemical_potentials_against_the_elements_eV": {"B": -1.32, "N": -1.32, "Sc": -0.96, "Ga": -0.48}, "cells": [{"contact_face": "(121)", "contact_strains_percent": [4.9, 0.2], "area_angstrom2": 45.7, "formula": "B70Ga22N72Sc12", "electron_barrier_eV": 2.86, "hole_barrier_eV": 2.93, "interface_energy_J_per_m2": 3.36, "rough_electron_barriers_at_the_semiconductors_upper_and_lower_faces_from_the_field_in_its_middle_eV": [2.66, 3.05], "k_mesh": [6, 4, 1], "largest_force_eV_per_angstrom": 0.261, "relaxation_settled": true, "thickest_mixed_layer_angstrom": 0.0, "contact_atoms": 34, "contact_atoms_over_3.6_angstrom_from_the_semiconductors": 22, "structure_from_the_learned_potential": {"lattice_angstrom": [[-5.11, -2.555, 0.0], [2.555, -7.665, 0.0], [0.762, 2.081, 32.87]], "species": ["Ga", "Sc", "Sc", "Ga", "Ga", "Ga", "Ga", "Sc", "Sc", "Ga", "N", "N", "N", "N", "N", "B", "B", "B", "B", "B", "B", "B", "N", "N", "N", "N", "N", "N", "N", "B", "B", "B", "B", "B", "B", "B", "N", "N", "N", "N", "N", "N", "N", "B", "B", "B", "B", "B", "B", "B", "N", "N", "N", "N", "N", "N", "N", "B", "B", "B", "B", "B", "B", "B", "N", "N", "N", "N", "N", "N", "N", "B", "B", "B", "B", "B", "B", "B", "N", "N", "N", "N", "N", "N", "N", "B", "B", "B", "B", "B", "B", "B", "N", "N", "N", "N", "N", "N", "N", "B", "B", "B", "B", "B", "B", "B", "N", "N", "N", "N", "N", "N", "N", "B", "B", "B", "B", "B", "B", "B", "N", "N", "N", "N", "N", "N", "N", "B", "B", "B", "B", "B", "B", "B", "N", "N", "N", "N", "N", "N", "N", "B", "B", "B", "B", "B", "B", "B", "N", "N", "N", "N", "Ga", "Ga", "Sc", "Sc", "Ga", "Ga", "Ga", "Sc", "Sc", "Ga", "Ga", "Ga", "Ga", "Sc", "Sc", "Ga", "Ga", "Ga", "Ga", "Sc", "Sc", "Ga", "Ga", "Ga"], "cartesian_positions_angstrom": [[-0.149, -4.481, -14.007], [-1.412, -7.076, -13.89], [-1.07, -1.598, -13.573], [-2.757, -4.44, -13.444], [1.446, -6.312, -13.236], [0.151, -7.701, -11.527], [-2.529, -7.665, -11.322], [-3.669, -2.606, -11.301], [-1.23, -4.987, -11.106], [-0.471, -1.926, -10.799], [0.002, -6.474, -9.972], [-2.536, -6.319, -9.961], [-2.458, -9.089, -9.942], [-0.065, -3.709, -9.93], [-2.566, -3.64, -9.908], [-3.841, -6.332, -9.163], [1.262, -6.425, -9.128], [-1.28, -6.43, -9.095], [-1.278, -3.761, -9.016], [-3.676, -3.8, -8.948], [-1.077, -1.288, -8.864], [-1.552, -8.965, -8.848], [1.267, -5.114, -8.193], [-1.275, -5.108, -8.141], [-1.276, -7.697, -8.132], [1.279, -7.694, -8.126], [-3.815, -5.084, -8.128], [-3.833, -2.536, -8.068], [-1.278, -2.524, -8.058], [0.009, -5.112, -7.263], [-2.608, -7.656, -7.235], [-2.529, -5.108, -7.232], [-0.004, -7.68, -7.208], [0.039, -2.549, -7.191], [-0.01, -0.005, -7.16], [-2.543, -2.537, -7.158], [-0.002, -6.392, -6.345], [-2.558, -6.386, -6.342], [0.007, -3.832, -6.332], [-2.571, -8.935, -6.318], [-2.544, -3.835, -6.31], [0.008, -1.276, -6.29], [-0.006, -8.936, -6.293], [-1.273, -6.386, -5.425], [-3.832, -6.39, -5.419], [1.264, -6.388, -5.414], [-1.266, -3.836, -5.408], [-3.819, -3.832, -5.395], [-1.286, -8.932, -5.396], [-1.28, -1.275, -5.385], [-1.27, -5.112, -4.521], [1.272, -5.111, -4.523], [-1.277, -2.557, -4.503], [-3.834, -2.552, -4.511], [-1.286, -7.659, -4.516], [-3.827, -5.111, -4.518], [1.276, -7.662, -4.507], [-2.548, -5.112, -3.616], [-2.559, -2.553, -3.6], [-0.005, -7.665, -3.61], [0.003, -5.109, -3.614], [0.01, -2.558, -3.607], [-0.001, 0.003, -3.602], [-2.562, -7.665, -3.615], [-2.555, -3.832, -2.71], [-2.555, -1.278, -2.71], [0.0, -6.387, -2.71], [0.0, -3.832, -2.71], [0.0, -1.278, -2.71], [-2.555, -8.942, -2.71], [-2.555, -6.387, -2.71], [-1.278, -6.387, -1.807], [-1.278, -3.832, -1.807], [-1.278, -1.278, -1.807], [1.278, -6.387, -1.807], [1.278, -3.832, -1.807], [-3.832, -3.832, -1.807], [-1.278, -8.942, -1.807], [-1.278, -5.11, -0.903], [-1.278, -2.555, -0.903], [1.278, -7.665, -0.903], [1.278, -5.11, -0.903], [-3.832, -5.11, -0.903], [-3.832, -2.555, -0.903], [-1.278, -7.665, -0.903], [0.0, -7.665, 0.0], [0.0, -5.11, 0.0], [0.0, -2.555, 0.0], [0.0, 0.0, 0.0], [-2.555, -7.665, 0.0], [-2.555, -5.11, 0.0], [-2.555, -2.555, 0.0], [0.0, -6.387, 0.903], [0.0, -3.832, 0.903], [0.0, -1.278, 0.903], [-2.555, -8.942, 0.903], [-2.555, -6.387, 0.903], [-2.555, -3.832, 0.903], [-2.555, -1.278, 0.903], [-1.278, -1.278, 1.807], [1.278, -6.387, 1.807], [1.278, -3.832, 1.807], [-3.832, -3.832, 1.807], [-1.278, -8.942, 1.807], [-1.278, -6.387, 1.807], [-1.278, -3.832, 1.807], [1.278, -7.665, 2.71], [1.278, -5.11, 2.71], [-3.832, -5.11, 2.71], [-3.832, -2.555, 2.71], [-1.278, -7.665, 2.71], [-1.278, -5.11, 2.71], [-1.278, -2.555, 2.71], [-0.002, -2.548, 3.6], [2.559, -7.66, 3.598], [-2.552, -7.668, 3.596], [-2.554, -5.105, 3.604], [-2.549, -2.544, 3.608], [-0.003, -7.667, 3.605], [-0.004, -5.119, 3.597], [-2.554, -8.944, 4.501], [-0.018, -6.395, 4.503], [-0.002, -3.835, 4.504], [-2.557, -6.388, 4.505], [0.003, -1.27, 4.515], [-2.543, -1.274, 4.524], [-2.556, -3.82, 4.522], [1.25, -6.398, 5.361], [-3.819, -6.408, 5.373], [-1.278, -3.84, 5.388], [-1.26, -8.929, 5.389], [-3.844, -3.802, 5.401], [-1.291, -6.395, 5.42], [-1.258, -1.261, 5.423], [1.257, -5.122, 6.249], [-1.283, -5.115, 6.318], [1.268, -7.657, 6.321], [-3.828, -2.537, 6.316], [-3.832, -5.095, 6.319], [-1.289, -7.673, 6.332], [-1.237, -2.542, 6.335], [-2.567, -9.826, 7.046], [-2.594, -7.973, 7.063], [0.031, -2.836, 7.074], [-2.555, -4.925, 7.164], [0.027, -5.15, 7.205], [-2.513, -2.527, 7.276], [-0.062, -7.67, 7.353], [0.104, -3.815, 8.093], [-2.589, -3.829, 8.114], [-0.017, -6.347, 8.124], [-2.564, -1.306, 8.168], [1.718, -6.48, 8.974], [-3.205, -6.464, 9.034], [-3.585, -2.67, 9.477], [-1.083, -4.812, 9.47], [-1.117, -1.261, 9.728], [-3.134, -8.027, 11.259], [-1.856, -2.805, 11.672], [-3.444, -5.301, 11.815], [-0.424, -7.709, 12.118], [-4.509, -2.494, 12.185], [-0.404, -4.834, 12.343], [-0.83, -1.362, 13.645], [-1.807, -6.006, 14.14], [1.816, -6.044, 14.129], [-3.009, -3.284, 14.499], [0.593, -3.317, 14.434], [-0.401, -7.989, 14.945], [-0.79, -4.598, 16.125], [-1.797, -9.339, 16.564], [-0.745, -1.653, 16.519], [-2.97, -6.556, 16.818], [0.685, -6.552, 16.876], [-2.937, -3.639, 17.37], [-0.672, -7.921, 18.544]]}, "structure_relaxed_in_r2scan": {"lattice_angstrom": [[-5.11, -2.555, 0.0], [2.555, -7.665, 0.0], [0.618, 1.843, 32.847]], "species": ["Ga", "Sc", "Sc", "Ga", "Ga", "Ga", "Ga", "Sc", "Sc", "Ga", "N", "N", "N", "N", "N", "B", "B", "B", "B", "B", "B", "B", "N", "N", "N", "N", "N", "N", "N", "B", "B", "B", "B", "B", "B", "B", "N", "N", "N", "N", "N", "N", "N", "B", "B", "B", "B", "B", "B", "B", "N", "N", "N", "N", "N", "N", "N", "B", "B", "B", "B", "B", "B", "B", "N", "N", "N", "N", "N", "N", "N", "B", "B", "B", "B", "B", "B", "B", "N", "N", "N", "N", "N", "N", "N", "B", "B", "B", "B", "B", "B", "B", "N", "N", "N", "N", "N", "N", "N", "B", "B", "B", "B", "B", "B", "B", "N", "N", "N", "N", "N", "N", "N", "B", "B", "B", "B", "B", "B", "B", "N", "N", "N", "N", "N", "N", "N", "B", "B", "B", "B", "B", "B", "B", "N", "N", "N", "N", "N", "N", "N", "B", "B", "B", "B", "B", "B", "B", "N", "N", "N", "N", "Ga", "Ga", "Sc", "Sc", "Ga", "Ga", "Ga", "Sc", "Sc", "Ga", "Ga", "Ga", "Ga", "Sc", "Sc", "Ga", "Ga", "Ga", "Ga", "Sc", "Sc", "Ga", "Ga", "Ga"], "cartesian_positions_angstrom": [[-0.072, -4.555, -14.083], [-1.354, -7.06, -13.897], [-1.031, -1.605, -13.565], [-2.553, -4.242, -13.538], [1.46, -6.386, -13.216], [0.199, -7.728, -11.442], [-2.519, -7.666, -11.352], [-3.702, -2.591, -11.299], [-1.263, -4.995, -11.098], [-0.458, -1.938, -10.795], [0.014, -6.463, -9.968], [-2.536, -6.34, -9.967], [-2.437, -9.086, -9.951], [-0.071, -3.713, -9.947], [-2.595, -3.67, -9.908], [-3.845, -6.34, -9.172], [1.267, -6.41, -9.13], [-1.276, -6.44, -9.101], [-1.283, -3.762, -9.028], [-3.708, -3.82, -8.962], [-1.148, -1.291, -8.912], [-1.517, -8.962, -8.863], [1.272, -5.112, -8.188], [-1.286, -5.109, -8.144], [-1.277, -7.694, -8.123], [1.285, -7.692, -8.136], [-3.833, -5.091, -8.138], [-3.835, -2.55, -8.077], [-1.28, -2.527, -8.064], [-0.002, -5.115, -7.282], [-2.598, -7.662, -7.242], [-2.546, -5.118, -7.243], [-0.002, -7.676, -7.223], [0.024, -2.555, -7.201], [-0.015, -0.005, -7.178], [-2.546, -2.54, -7.176], [-0.007, -6.391, -6.337], [-2.562, -6.395, -6.333], [0.006, -3.843, -6.33], [-2.571, -8.94, -6.311], [-2.547, -3.834, -6.313], [0.004, -1.275, -6.296], [-0.002, -8.936, -6.299], [-1.283, -6.392, -5.432], [-3.836, -6.393, -5.427], [1.263, -6.386, -5.423], [-1.271, -3.836, -5.42], [-3.824, -3.835, -5.408], [-1.282, -8.939, -5.41], [-1.279, -1.276, -5.4], [-1.276, -5.114, -4.521], [1.272, -5.112, -4.516], [-1.273, -2.555, -4.507], [-3.833, -2.555, -4.508], [-1.281, -7.666, -4.514], [-3.828, -5.116, -4.515], [1.275, -7.661, -4.51], [-2.553, -5.112, -3.616], [-2.554, -2.556, -3.611], [-0.001, -7.664, -3.612], [-0.003, -5.11, -3.616], [0.005, -2.557, -3.612], [-0.002, 0.001, -3.61], [-2.558, -7.664, -3.616], [-2.555, -3.832, -2.71], [-2.555, -1.278, -2.71], [0.0, -6.387, -2.71], [0.0, -3.832, -2.71], [0.0, -1.278, -2.71], [-2.555, -8.942, -2.71], [-2.555, -6.387, -2.71], [-1.278, -6.387, -1.807], [-1.278, -3.832, -1.807], [-1.278, -1.278, -1.807], [1.278, -6.387, -1.807], [1.278, -3.832, -1.807], [-3.832, -3.832, -1.807], [-1.278, -8.942, -1.807], [-1.278, -5.11, -0.903], [-1.278, -2.555, -0.903], [1.278, -7.665, -0.903], [1.278, -5.11, -0.903], [-3.832, -5.11, -0.903], [-3.832, -2.555, -0.903], [-1.278, -7.665, -0.903], [0.0, -7.665, 0.0], [0.0, -5.11, 0.0], [0.0, -2.555, 0.0], [0.0, 0.0, 0.0], [-2.555, -7.665, 0.0], [-2.555, -5.11, 0.0], [-2.555, -2.555, 0.0], [0.0, -6.387, 0.903], [0.0, -3.832, 0.903], [0.0, -1.278, 0.903], [-2.555, -8.942, 0.903], [-2.555, -6.387, 0.903], [-2.555, -3.832, 0.903], [-2.555, -1.278, 0.903], [-1.278, -1.278, 1.807], [1.278, -6.387, 1.807], [1.278, -3.832, 1.807], [-3.832, -3.832, 1.807], [-1.278, -8.942, 1.807], [-1.278, -6.387, 1.807], [-1.278, -3.832, 1.807], [1.278, -7.665, 2.71], [1.278, -5.11, 2.71], [-3.832, -5.11, 2.71], [-3.832, -2.555, 2.71], [-1.278, -7.665, 2.71], [-1.278, -5.11, 2.71], [-1.278, -2.555, 2.71], [-0.002, -2.548, 3.608], [2.557, -7.656, 3.608], [-2.553, -7.658, 3.606], [-2.554, -5.108, 3.609], [-2.555, -2.543, 3.616], [-0.0, -7.666, 3.617], [-0.003, -5.116, 3.607], [-2.549, -8.935, 4.505], [-0.008, -6.396, 4.519], [-0.001, -3.833, 4.502], [-2.551, -6.383, 4.512], [-0.002, -1.267, 4.51], [-2.546, -1.272, 4.536], [-2.561, -3.82, 4.517], [1.273, -6.393, 5.401], [-3.826, -6.4, 5.38], [-1.282, -3.842, 5.4], [-1.272, -8.921, 5.429], [-3.847, -3.804, 5.415], [-1.282, -6.384, 5.438], [-1.259, -1.268, 5.442], [1.277, -5.108, 6.269], [-1.288, -5.109, 6.313], [1.28, -7.666, 6.335], [-3.829, -2.533, 6.336], [-3.829, -5.095, 6.306], [-1.299, -7.658, 6.365], [-1.245, -2.555, 6.339], [-2.56, -10.031, 7.128], [-2.596, -7.684, 7.161], [0.032, -2.814, 7.082], [-2.565, -4.976, 7.179], [0.016, -5.148, 7.21], [-2.502, -2.534, 7.309], [-0.059, -7.673, 7.396], [0.126, -3.815, 8.078], [-2.586, -3.859, 8.117], [-0.008, -6.341, 8.136], [-2.553, -1.306, 8.208], [1.821, -6.442, 8.789], [-3.183, -6.446, 9.018], [-3.581, -2.687, 9.476], [-1.053, -4.798, 9.467], [-1.16, -1.214, 9.964], [-3.306, -8.534, 11.223], [-1.944, -3.053, 11.703], [-3.46, -5.61, 11.745], [-0.593, -7.982, 12.147], [-4.539, -2.883, 12.152], [-0.432, -5.079, 12.387], [-0.922, -1.642, 13.649], [-1.892, -6.252, 14.117], [1.754, -6.32, 14.09], [-3.141, -3.542, 14.508], [0.561, -3.58, 14.422], [-0.454, -8.231, 14.982], [-0.899, -4.838, 16.083], [-1.891, -9.57, 16.558], [-0.789, -1.913, 16.486], [-3.069, -6.778, 16.817], [0.608, -6.791, 16.843], [-2.98, -3.843, 17.457], [-0.806, -8.112, 18.48]]}}, {"contact_face": "(110)", "contact_strains_percent": [4.1, 2.7], "area_angstrom2": 32.6, "formula": "B47Ga16N49Sc9", "electron_barrier_eV": 3.3, "hole_barrier_eV": 2.48, "interface_energy_J_per_m2": 3.19, "rough_electron_barriers_at_the_semiconductors_upper_and_lower_faces_from_the_field_in_its_middle_eV": [2.62, 3.98], "k_mesh": [6, 6, 1], "largest_force_eV_per_angstrom": 0.27, "relaxation_settled": true, "thickest_mixed_layer_angstrom": 0.0, "contact_atoms": 25, "contact_atoms_over_3.6_angstrom_from_the_semiconductors": 15, "structure_from_the_learned_potential": {"lattice_angstrom": [[2.555, 5.11, 0.0], [-5.11, 2.555, 0.0], [2.989, 1.372, 31.974]], "species": ["Ga", "Ga", "Sc", "Ga", "Ga", "Sc", "B", "B", "N", "N", "N", "N", "N", "B", "B", "B", "B", "B", "N", "N", "N", "N", "N", "B", "B", "B", "B", "B", "N", "N", "N", "N", "N", "B", "B", "B", "B", "B", "N", "N", "N", "N", "N", "B", "B", "B", "B", "B", "N", "N", "N", "N", "N", "B", "B", "B", "B", "B", "N", "N", "N", "N", "N", "B", "B", "B", "B", "B", "N", "N", "N", "N", "N", "B", "B", "B", "B", "B", "N", "N", "N", "N", "N", "B", "B", "B", "B", "B", "N", "N", "N", "N", "N", "B", "B", "B", "B", "B", "N", "N", "N", "N", "Sc", "Ga", "Sc", "Ga", "Ga", "Ga", "Sc", "Ga", "Ga", "Sc", "Ga", "Ga", "Sc", "Ga", "Ga", "Sc", "Ga", "Ga", "Sc"], "cartesian_positions_angstrom": [[-2.35, 5.837, -12.2], [0.036, 0.723, -11.656], [0.108, 4.177, -11.425], [-2.6, 3.759, -10.786], [-1.621, 1.228, -9.588], [-2.474, 6.376, -9.299], [-1.565, 3.871, -8.848], [-3.556, 3.841, -8.801], [-1.286, 2.598, -8.171], [1.293, 5.08, -8.131], [-3.846, 2.597, -8.1], [-1.295, 5.068, -8.077], [-3.804, 5.062, -8.088], [0.027, 5.086, -7.274], [0.014, 2.567, -7.257], [-0.026, 0.04, -7.229], [-2.568, 2.525, -7.211], [-2.556, 5.107, -7.144], [0.005, 6.379, -6.329], [0.01, 3.823, -6.325], [-0.016, 1.292, -6.318], [-2.555, 6.397, -6.295], [-2.552, 3.816, -6.29], [-1.28, 1.284, -5.412], [1.275, 3.832, -5.406], [-1.263, 3.823, -5.406], [-3.843, 3.832, -5.404], [-1.271, 6.384, -5.411], [-3.831, 2.553, -4.51], [-1.281, 2.554, -4.505], [1.276, 5.111, -4.513], [-1.274, 5.106, -4.513], [1.276, 2.552, -4.51], [0.001, 5.112, -3.609], [-2.551, 2.556, -3.603], [-2.554, 5.11, -3.611], [-0.002, 0.0, -3.607], [-0.001, 2.553, -3.607], [0.0, 6.387, -2.71], [-2.555, 3.832, -2.71], [-2.555, 6.387, -2.71], [0.0, 1.278, -2.71], [0.0, 3.832, -2.71], [1.278, 3.832, -1.807], [-1.278, 1.278, -1.807], [-1.278, 3.832, -1.807], [-1.278, 6.387, -1.807], [-3.832, 3.832, -1.807], [1.278, 5.11, -0.903], [-1.278, 2.555, -0.903], [-1.278, 5.11, -0.903], [-3.832, 2.555, -0.903], [-3.832, 5.11, -0.903], [-2.555, 5.11, 0.0], [0.0, 0.0, 0.0], [0.0, 2.555, 0.0], [0.0, 5.11, 0.0], [-2.555, 2.555, 0.0], [-2.555, 6.387, 0.903], [0.0, 1.278, 0.903], [0.0, 3.832, 0.903], [0.0, 6.387, 0.903], [-2.555, 3.832, 0.903], [-1.278, 3.832, 1.807], [-1.278, 6.387, 1.807], [-3.832, 3.832, 1.807], [1.278, 3.832, 1.807], [-1.278, 1.278, 1.807], [-1.278, 5.11, 2.71], [-3.832, 2.555, 2.71], [-3.832, 5.11, 2.71], [1.278, 5.11, 2.71], [-1.278, 2.555, 2.71], [-0.005, 2.554, 3.598], [0.003, 5.108, 3.596], [-2.556, 2.554, 3.607], [-2.553, 5.109, 3.599], [0.004, 0.002, 3.599], [-2.545, 6.382, 4.506], [0.006, 1.28, 4.514], [-0.008, 3.837, 4.507], [0.006, 6.383, 4.522], [-2.563, 3.83, 4.521], [1.283, 3.833, 5.359], [-1.274, 6.354, 5.405], [-3.841, 3.825, 5.405], [-1.259, 1.284, 5.403], [-1.289, 3.858, 5.404], [1.266, 2.548, 6.314], [1.308, 5.115, 6.318], [-3.834, 2.543, 6.332], [-1.276, 2.555, 6.325], [-1.286, 5.112, 6.353], [0.002, 2.85, 7.04], [-2.537, 7.364, 7.058], [0.019, 5.119, 7.279], [-2.579, 2.554, 7.292], [-2.594, 5.075, 7.322], [-0.005, 3.801, 8.096], [-2.694, 3.823, 8.142], [-2.556, 6.416, 8.142], [-2.356, 1.25, 8.18], [-1.317, 2.811, 9.382], [-1.203, 6.366, 9.596], [1.205, 4.673, 9.629], [-3.904, 3.852, 9.827], [-1.608, 4.704, 11.359], [0.236, 2.813, 11.686], [-3.045, 2.297, 12.245], [-2.868, 6.011, 13.091], [-0.585, 0.899, 13.12], [-0.542, 4.394, 14.002], [-3.411, 4.073, 14.65], [-2.056, 1.897, 14.982], [-2.456, 6.82, 15.722], [0.181, 2.667, 16.277], [-0.062, 5.225, 16.719], [-2.553, 3.672, 17.436], [-0.437, 0.953, 18.002], [-1.562, 6.317, 18.425], [0.687, 3.452, 19.057]]}, "structure_relaxed_in_r2scan": {"lattice_angstrom": [[2.555, 5.11, 0.0], [-5.11, 2.555, 0.0], [2.928, 1.64, 31.718]], "species": ["Ga", "Ga", "Sc", "Ga", "Ga", "Sc", "B", "B", "N", "N", "N", "N", "N", "B", "B", "B", "B", "B", "N", "N", "N", "N", "N", "B", "B", "B", "B", "B", "N", "N", "N", "N", "N", "B", "B", "B", "B", "B", "N", "N", "N", "N", "N", "B", "B", "B", "B", "B", "N", "N", "N", "N", "N", "B", "B", "B", "B", "B", "N", "N", "N", "N", "N", "B", "B", "B", "B", "B", "N", "N", "N", "N", "N", "B", "B", "B", "B", "B", "N", "N", "N", "N", "N", "B", "B", "B", "B", "B", "N", "N", "N", "N", "N", "B", "B", "B", "B", "B", "N", "N", "N", "N", "Sc", "Ga", "Sc", "Ga", "Ga", "Ga", "Sc", "Ga", "Ga", "Sc", "Ga", "Ga", "Sc", "Ga", "Ga", "Sc", "Ga", "Ga", "Sc"], "cartesian_positions_angstrom": [[-2.386, 5.787, -12.125], [0.13, 0.654, -11.629], [0.149, 4.078, -11.184], [-2.63, 3.74, -10.704], [-1.536, 1.258, -9.618], [-2.414, 6.374, -9.268], [-1.481, 3.88, -8.892], [-3.622, 3.838, -8.808], [-1.278, 2.613, -8.177], [1.288, 5.069, -8.168], [-3.846, 2.601, -8.09], [-1.286, 5.066, -8.084], [-3.811, 5.063, -8.108], [0.032, 5.082, -7.283], [0.011, 2.571, -7.263], [-0.032, 0.046, -7.228], [-2.562, 2.526, -7.223], [-2.552, 5.092, -7.158], [0.006, 6.377, -6.339], [0.014, 3.821, -6.328], [-0.018, 1.298, -6.32], [-2.553, 6.391, -6.31], [-2.553, 3.813, -6.286], [-1.281, 1.28, -5.425], [1.277, 3.834, -5.422], [-1.264, 3.829, -5.419], [-3.843, 3.83, -5.412], [-1.271, 6.384, -5.424], [-3.831, 2.552, -4.515], [-1.276, 2.555, -4.513], [1.278, 5.11, -4.514], [-1.273, 5.107, -4.512], [1.276, 2.555, -4.512], [0.003, 5.111, -3.616], [-2.552, 2.556, -3.615], [-2.556, 5.11, -3.616], [0.002, -0.001, -3.617], [-0.001, 2.554, -3.614], [0.0, 6.387, -2.71], [-2.555, 3.832, -2.71], [-2.555, 6.387, -2.71], [0.0, 1.278, -2.71], [0.0, 3.832, -2.71], [1.278, 3.832, -1.807], [-1.278, 1.278, -1.807], [-1.278, 3.832, -1.807], [-1.278, 6.387, -1.807], [-3.832, 3.832, -1.807], [1.278, 5.11, -0.903], [-1.278, 2.555, -0.903], [-1.278, 5.11, -0.903], [-3.832, 2.555, -0.903], [-3.832, 5.11, -0.903], [-2.555, 5.11, 0.0], [0.0, 0.0, 0.0], [0.0, 2.555, 0.0], [0.0, 5.11, 0.0], [-2.555, 2.555, 0.0], [-2.555, 6.387, 0.903], [0.0, 1.278, 0.903], [0.0, 3.832, 0.903], [0.0, 6.387, 0.903], [-2.555, 3.832, 0.903], [-1.278, 3.832, 1.807], [-1.278, 6.387, 1.807], [-3.832, 3.832, 1.807], [1.278, 3.832, 1.807], [-1.278, 1.278, 1.807], [-1.278, 5.11, 2.71], [-3.832, 2.555, 2.71], [-3.832, 5.11, 2.71], [1.278, 5.11, 2.71], [-1.278, 2.555, 2.71], [-0.001, 2.558, 3.606], [0.001, 5.115, 3.607], [-2.554, 2.554, 3.615], [-2.557, 5.108, 3.606], [0.001, -0.002, 3.604], [-2.553, 6.382, 4.508], [0.001, 1.277, 4.508], [0.0, 3.842, 4.511], [0.003, 6.386, 4.525], [-2.559, 3.833, 4.522], [1.282, 3.83, 5.389], [-1.278, 6.36, 5.418], [-3.844, 3.829, 5.417], [-1.261, 1.28, 5.42], [-1.284, 3.854, 5.42], [1.264, 2.55, 6.313], [1.297, 5.114, 6.316], [-3.844, 2.543, 6.327], [-1.272, 2.552, 6.328], [-1.282, 5.112, 6.334], [0.016, 2.793, 7.094], [-2.545, 7.437, 7.113], [0.005, 5.129, 7.271], [-2.579, 2.556, 7.272], [-2.581, 5.088, 7.304], [-0.015, 3.832, 8.085], [-2.67, 3.829, 8.107], [-2.575, 6.401, 8.131], [-2.398, 1.26, 8.171], [-1.32, 2.854, 9.34], [-1.217, 6.37, 9.564], [1.224, 4.708, 9.558], [-4.017, 3.859, 9.581], [-1.529, 4.736, 11.357], [0.25, 2.805, 11.599], [-3.161, 2.489, 12.195], [-2.951, 6.163, 12.914], [-0.653, 1.041, 13.146], [-0.606, 4.538, 13.986], [-3.508, 4.289, 14.551], [-2.143, 2.09, 14.928], [-2.528, 6.972, 15.579], [0.076, 2.798, 16.228], [-0.106, 5.38, 16.64], [-2.632, 3.9, 17.307], [-0.525, 1.066, 17.941], [-1.608, 6.587, 18.284], [0.61, 3.6, 18.976]]}}], "notes_on_the_results": {"notes": ["the search could add or remove atoms at the chemical potentials given, as if from a reservoir, and the interface energy includes what that gained; had the two crystals been their only source, with pure elements left over, the same cells would give 4.03 J/m², or less if those elements reacted in turn"]}, "run_times": ["structure search with the learned potential PET-MAD, 2 runs (121 to 176 atoms): 479 to 722 s each on 16 vCPUs (Intel Xeon).", "r²SCAN relaxation in our DFT code, 2 runs (121 to 176 atoms): 122 to 1,347 s each on 16 vCPUs (AMD EPYC, Intel Xeon).", "r²SCAN single point in our DFT code (176 atoms): 490 s on 16 vCPUs (AMD EPYC).", "r²SCAN single point in our DFT code (121 atoms): 88 s on 16 vCPUs (AMD EPYC)."]}